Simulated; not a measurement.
{"formula": "CaCu(AsO4)(OH)", "space_group": "P2_12_12_1", "property": "lattice thermal conductivity", "of": {"temperature_K": 600}, "method": {"name": "the phonons' Boltzmann equation with three-phonon, four-phonon and isotope scattering but none by spins, and wave-like tunnelling between branches, on forces from r²SCAN", "program": "The DFT code, phono3py 4.13 and FourPhonon 1.3, with our own scripts for the force constants", "known_error": "In our test of r²SCAN near 300 K on 7 crystals with such strongly damped phonons, it was typically a factor of 1.4 from the measured value, and mostly too low. None of those was a metal or a magnet, or held hydrogen."}, "notes": ["The conductivity is a mean over directions, for the perfect lattice as it is at 0 K, whether or not that survives to this temperature.", "The force constants were fitted to the forces in 36 randomly displaced supercells, with Born charges found by perturbation theory with PBEsol+U, on the crystal as relaxed in that, with a U of 7 eV on Cu.", "The strongest bonds set the cubic forces' share, which says little of a loosely held atom.", "The carriers' medians are weighted by the heat that each mode carries, and that of the free path needn't be the product of the other two. These medians follow whichever modes still carry the heat, so more scattering can raise them.", "Branches are counted from the lowest at each wavevector.", "The phonons' mesh has 175 wavevectors, and a listed mode's share of the heat is that of all its equivalent wavevectors together. The modes nearest Γ also stand for the longer waves that the mesh misses, so their shares, and those of the lowest frequencies, depend on the mesh.", "Tunnelling between branches is in the conductivity, and is left out of the shares of the heat and of the medians.", "Hydrogen's zero-point motion is large, and its effect on the force constants is left out. In our test, r²SCAN gave LiH 1.5 times its measured conductivity, and NaH 3 times a pressed pellet's.", "An element's sites are numbered in the order in which the structure lists them.", "The heat capacity and the diffusivity too are the vibrations' alone.", "Wavevectors q are in the reciprocal axes of the conventional cell.", "The remaining notes are on the crystal's structure and ground state.", "r²SCAN can choose the wrong magnetic order, or give one to a crystal that really has none."], "caution": "Some of these results are doubtful; see the notes after them.", "values": {"conductivity_W_per_m_K": 1.8, "conductivity_by_axis_W_per_m_K": {"a": 2.1, "b": 1.9, "c": 1.3}, "isotopically_pure_conductivity_W_per_m_K": 1.8, "conductivity_in_100_nm_grains_W_per_m_K": 1.6, "conductivity_by_axis_within_one_100_nm_grain_W_per_m_K": {"a": 1.9, "b": 1.7, "c": 1.2}, "frequency_below_which_heat_is_carried_in_100_nm_grains_cm-1": {"50%": 64, "90%": 156}, "percent_of_heat_by_the_lowest_three_branches_in_100_nm_grains": 74, "lattice_thermal_diffusivity_mm2_per_s": 0.54, "isochoric_heat_capacity_MJ_per_m3_K": 3.25, "heat_carriers": {"median_free_path_nm": 8.9, "median_speed_km_per_s": 3.0, "median_lifetime_ps": 2.9, "percent_of_heat_capacity_that_carries_half_the_heat": 0.5}, "frequency_below_which_heat_is_carried_cm-1": {"50%": 61, "90%": 140}, "percent_of_heat_by_frequency_cm-1": {"0 to 50": 35, "50 to 100": 49, "100 to 150": 6, "150 to 200": 2, "200 to 250": 2, "250 to 300": 1, "over 300": 4}, "percent_of_heat_by_branch": {"1": 23, "2": 30, "3": 24, "4": 4, "5": 3, "6": 0, "7 to 108": 15}, "modes_that_carry_the_most_heat": [{"branch": 2, "at": "q = (1/7, 1/5, 0)", "equivalent_wavevectors": 4, "frequency_cm-1": 45, "speed_km_per_s": 3.4, "lifetime_ps": 14, "percent_of_heat": 6.2}, {"branch": 2, "at": "q = (1/7, 1/5, 1/5)", "equivalent_wavevectors": 8, "frequency_cm-1": 50, "speed_km_per_s": 3.4, "lifetime_ps": 7.4, "percent_of_heat": 5.3}, {"branch": 3, "at": "q = (0, 1/5, 0)", "equivalent_wavevectors": 2, "frequency_cm-1": 54, "speed_km_per_s": 5.7, "lifetime_ps": 5.5, "percent_of_heat": 4.2}, {"branch": 3, "at": "q = (1/7, 0, 0)", "equivalent_wavevectors": 2, "frequency_cm-1": 55, "speed_km_per_s": 6.5, "lifetime_ps": 4.2, "percent_of_heat": 3.5}, {"branch": 3, "at": "q = (1/7, 0, 1/5)", "equivalent_wavevectors": 4, "frequency_cm-1": 65, "speed_km_per_s": 5.8, "lifetime_ps": 3.1, "percent_of_heat": 3.5}, {"branch": 3, "at": "q = (0, 1/5, 1/5)", "equivalent_wavevectors": 4, "frequency_cm-1": 64, "speed_km_per_s": 5.1, "lifetime_ps": 3.1, "percent_of_heat": 2.9}, {"branch": 1, "at": "q = (1/7, 0, 0)", "equivalent_wavevectors": 2, "frequency_cm-1": 26, "speed_km_per_s": 3.1, "lifetime_ps": 12, "percent_of_heat": 2.4}, {"branch": 3, "at": "q = (1/7, 1/5, 1/5)", "equivalent_wavevectors": 8, "frequency_cm-1": 79, "speed_km_per_s": 4.7, "lifetime_ps": 1.7, "percent_of_heat": 2.3}], "heat_capacity_weighted_anharmonic_linewidth_percent_of_frequency": 6.9, "that_linewidth_without_four_phonon_scattering_percent": 4.3, "cubic_forces_at_classical_thermal_displacements_percent_of_harmonic": 25, "four_phonon_percent_of_heat_carrying_phonons_scattering": 14, "tunnelling_percent_of_conductivity": 38}, "structure": {"cell": {"a": 5.81, "b": 7.35, "c": 9.311}, "sites": [["Ca", "4a", 0.0212, 0.1335, 0.1772], ["Cu", "4a", 0.2509, 0.2542, 0.499], ["H", "4a", -0.0146, 0.4915, 0.0185], ["As", "4a", 0.0157, 0.6178, 0.6661], ["O", "4a", 0.0036, 0.11, 0.4322], ["O", "4a", 0.0038, 0.9371, 0.9533], ["O", "4a", 0.0881, 0.7907, 0.5554], ["O", "4a", 0.2363, 0.1387, 0.7464], ["O", "4a", 0.2437, 0.5995, 0.7776]], "relaxed_in": "r²SCAN", "starting_structure": "a measured one from the Crystallography Open Database"}, "ground_state": {"method": "r²SCAN", "program": "dft", "energy_above_hull_meV_per_atom": 0, "magnetic_order": "antiferromagnetic"}, "notes_on_the_results": {"notes": ["The forces are those of the antiferromagnetic state that was calculated, at 0 K. Its spins then have less symmetry than the crystal, so the fit averages the force constants over their domains, and misses the harmonic forces by 0.4%. Heat that the spins carry is left out, and so is their scattering of phonons. That scattering would lower the lattice's part, above all where the spins are disordered. In our test at 300 K, MnF₂, MnO and MnTe, and NiO and Fe₂O₃ with a U, came out at 0.7 to 1.4 times their measured conductivities, but Cr₂O₃ at 3.4 times.", "The conductivity would be 12% higher without four-phonon scattering, and unchanged in the relaxation-time approximation.", "Our own correction for the longest sound waves, which phono3py's mesh samples poorly, gives 12% of the conductivity.", "The grains' walls are taken to scatter every phonon. The conductivity in grains includes 0.67 W/(m K) of tunnelling, which was calculated again with the walls' scattering added to the modes' widths. The values by axis within one grain include tunnelling.", "Tunnelling isn't calculated again for the mean values without four-phonon scattering and with one isotope of each element, but is held at 0.67 W/(m K).", "By the fitted force constants, the lowest optical mode at Γ is 87 cm⁻¹, with 45% of its kinetic energy on Cu, 28% on O (12% on O3), 16% on As and 11% on Ca; and the lowest mode of the waves that double the cell, at q = (0, 0, 1/2), is 51 cm⁻¹, with 30% of its kinetic energy on O, 28% on As, 27% on Cu and 15% on Ca. A mode can be low because its atoms are heavy, so these shares needn't show which atom is held most loosely.", "At 600 K its phonons are strongly damped. Heat then also shifts their frequencies, which is left out, and can change the value by a third or more.", "A separate calculation of its harmonic spectrum, by frozen waves, found no imaginary mode at its own wavevectors.", "The remaining notes are on the crystal's structure and ground state.", "Without a U, the gap in r²SCAN of a compound with moments on an open d shell can be several times too narrow."]}, "run_times": {"this_property": ["Drawing of randomly displaced supercells: 9 s on 4 vCPUs (AMD EPYC).", "r²SCAN single point, 40 runs (spin-polarised): from 42 s (216 atoms, 3 k-points) to 13 min (360 atoms, 2×2×2 k-mesh) on 16 vCPUs, summing to 2.5 h.", "PBEsol+U single point, 3 runs (72 atoms, spin-polarised): from 14 s (18 k-points) to 93 s (48 k-points) on 16 vCPUs, summing to 2.5 min.", "PBEsol+U search for the lowest filling of the orbitals (72 atoms, 6 k-points, spin-polarised, light settings): 8.3 min on 4 vCPUs (Intel Xeon).", "PBEsol+U relaxation (72 atoms, 18 k-points, spin-polarised, 6 steps): 93 s on 16 vCPUs (Intel Xeon).", "PBEsol+U single point with band energies, 2 runs (72 atoms, 48 k-points, spin-polarised): 33 s (bands at 6 k-points) and 1.7 min (bands at 59 k-points) on 16 vCPUs (AMD EPYC).", "PBEsol+U DFPT permittivity and Born charges with their ground state (72 atoms, 24 k-points, further k-points of its own for the field's response, spin-polarised): 15 min on 16 vCPUs (Intel Xeon).", "phono3py and FourPhonon, phonon Boltzmann transport with three-phonon scattering and randomly sampled four-phonon processes, after a fit of force constants to given forces (36 atoms, 175 three-phonon q-points): 14 min on 16 vCPUs (AMD EPYC).", "Together these used 50 vCPU-hours."]}}